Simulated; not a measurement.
{"material": "amorphous Si₄O₅N₂", "defect": "Ga in place of Si", "method": "These results are calculated by density functional theory, in the hybrid HSE06 unless a key names another functional. The film is modelled by 6 periodic cells, with no surface, which were chosen from 32 for a low energy, a wide gap and few dangling bonds. First learned NEP potentials quenched them from the melt at about 4 K/ps and a chosen density, with springs against gas molecules, and the learned PET-MAD-S 1.6 annealed those. r²SCAN then aged each by keeping whichever of over 100 local disturbances lowered it, and r²SCAN+rVV10 relaxed it to zero stress. Plain r²SCAN then relaxed its atoms once more. Each site is a random Si atom of a cell. The film only relaxes about the defect, and isn't melted or annealed with it, so an impurity that was there during growth may be bonded otherwise. Our plane-wave PAW DFT code relaxed each charge at fixed volume and spin, first in r²SCAN (500 eV) from distorted starts and from the neighbouring charges' structures, and then in HSE06 (450 eV) from the best of those, at the k-point (¼, ¼, ¼), with Γ too for the band edges. Spin–orbit coupling and zero-point motion are left out. Charged cells have Kumagai and Oba's correction, and vertical levels that of Gake et al., both in our own code, with the film's dielectric constants from perturbation theory in r²SCAN, at Γ in one to three of its cells.", "known_error": "In our tests, mostly on vacancies, H and main-group guests in oxides and nitrides, a site's thermodynamic level in HSE06 moved by 0.05 eV in VASP at the same structures (root mean square), by 0.2 in a cell four times as large, and by 0.2 with 60% more starts, which moved a mean of six sites by 0.1. Most hardly moved, and a few by 1 eV or more. Those starts moved HSE06's vertical levels by 0.4 eV, and formation energies in both HSE06 and r²SCAN by 0.2, apart from two sites in Si₃N₄. Where we compared them, HSE06's gaps of such cells lay from about 1.5 eV under measured ones (SiO₂ and AlN) to about 1 over (Nb₂O₅), so whether a level near an edge is in a real film's gap isn't settled.", "check_against_measurements": "We found no measured level of an identified defect in an amorphous nitride. In HSE06, eleven vertical levels in amorphous oxides were 0.9 eV from measured absorption, photoemission and detrapping energies (root mean square), which misses our bar of 0.6, though an absorption also has the attraction that these leave out. The error in a change was 1.2 eV, against 2.1 for predicting none. HSE06's thermodynamic levels in two silicate glasses failed against redox potentials in melts: under 80% of pairs were in order, and changes were worse than predicting none. A melt compensates each charge and these cells don't, and the errors follow the defect's charge, by about 1 eV for each unit.", "warnings": ["Some of these results are doubtful; see the notes after them."], "definitions": "A level is the Fermi level at which two relaxed charges are equal in energy, whatever barrier lies between them. A vertical level keeps the atoms of its first charge, and has no attraction between electron and hole. Each method's edges are its own highest filled and lowest empty levels of the same cell with nothing added. They can be tail states, and they and the film's own traps can lie on the miscoordinated atoms that a fast quench leaves. U is the level at which a charge gains an electron less that at which it loses one. It is given only at sites where every carrier is on or beside the defect, and the spin on the Ga changes in both steps with no bond between anions made or broken, so its mean needn't be the difference of the mean levels. A carrier counts as spread if under about half of it lies in a sphere of 15 atoms' volume. So small a cell can't hold a shallow, hydrogen-like state. A state with no unpaired electron is spin-restricted. Each method has its own state of each charge, which is the lowest that it found, except that one with a spread carrier has to be 0.7 eV lower to count, and one with a carrier trapped elsewhere 0.5 eV. Charges that weren't tried can be lower, as the film itself can trap further carriers. A bond is any contact within 0.45 Å of the covalent radii's sum that no third atom bridges at over 80°. Formation energies have the Fermi level at the method's own valence edge, and exchange atoms with α-Ga and Si. They leave out what the glass itself gained, where undoing the defect shows a gain. If the Ga held all the change, its formal valence would be the charge plus 4. An atom's spin or share is that in its Voronoi cell.", "charges_tried": ["0", "−1", "−2"], "charges_left_out_as_too_large_for_the_cell": ["−3"], "site": "1 of 6", "place_angstrom": [9.87, 3.07, 4.88], "bonds_of_the_Si_that_was_there_in_r2scan": "O at 1.63, O at 1.63, O at 1.64, N at 1.76 Å", "the_host_cells_atoms_by_number_of_bonds_in_r2scan": {"N": {"3": 20}, "O": {"2": 50}, "Si": {"4": 40}}, "structure_before_relaxing_made_from_the_r2scan_host": {"lattice_angstrom": [[11.574, -0.04, 0.203], [-0.044, 11.236, -0.075], [0.204, -0.074, 11.599]], "positions_angstrom": {"N1": [2.67, 6.9, 1.96], "N2": [1.54, 3.91, 9.04], "N3": [3.67, 4.65, 10.01], "N4": [10.98, 0.37, 2.3], "N5": [0.62, 5.3, 3.11], "N6": [0.27, 7.25, 7.81], "N7": [1.15, 5.14, 0.28], "N8": [6.5, 8.74, 4.16], "N9": [10.29, 5.96, 1.54], "N10": [2.75, 3.07, 4.61], "N11": [1.92, 1.65, 2.44], "N12": [7.87, 10.14, 11.27], "N13": [1.7, 2.28, 6.72], "N14": [1.36, 7.11, 5.52], "N15": [8.42, 1.54, 7.54], "N16": [3.26, 4.47, 2.18], "N17": [1.49, 9.8, 2.0], "N18": [11.43, 2.34, 4.51], "N19": [8.1, 7.32, 2.9], "N20": [2.43, 0.16, 0.03], "O21": [5.03, 6.6, 9.18], "O22": [5.14, 10.23, 11.0], "O23": [9.09, 9.21, 4.62], "O24": [10.49, 8.68, 2.41], "O25": [7.11, 7.86, 7.9], "O26": [2.79, 9.64, 9.6], "O27": [0.71, 4.52, 5.67], "O28": [4.56, 1.7, 6.12], "O29": [4.95, 10.43, 5.58], "O30": [8.1, 6.98, 5.73], "O31": [11.71, 1.29, 11.48], "O32": [6.52, 8.1, 10.41], "O33": [8.93, 1.25, 0.52], "O34": [4.67, 2.24, 2.72], "O35": [6.33, 2.94, 8.44], "O36": [5.36, 6.6, 2.75], "O37": [9.65, 4.29, 3.81], "O38": [0.66, 7.75, 0.39], "O39": [8.67, 1.97, 4.79], "O40": [6.57, 4.82, 10.17], "O41": [9.39, 6.57, 8.12], "O42": [7.19, 5.27, 7.56], "O43": [3.96, 11.08, 2.03], "O44": [6.07, 8.76, 1.37], "O45": [10.72, 8.95, 6.55], "O46": [6.19, 0.11, 3.42], "O47": [8.95, 7.99, 0.44], "O48": [11.11, 3.14, 2.02], "O49": [4.96, 9.07, 8.33], "O50": [9.83, 3.55, 6.44], "O51": [6.29, 0.99, 0.99], "O52": [2.81, 6.11, 7.8], "O53": [3.79, 3.86, 7.25], "O54": [8.78, 3.76, 8.95], "O55": [-0.03, 10.13, 4.14], "O56": [10.63, 6.48, 5.3], "O57": [3.46, 11.07, 7.55], "O58": [9.87, 8.58, 9.67], "O59": [10.29, 10.28, -0.01], "O60": [2.61, 8.63, 7.2], "O61": [1.62, 1.22, 9.22], "O62": [2.36, 2.65, 11.34], "O63": [7.38, 11.01, 5.55], "O64": [10.97, 2.32, 8.45], "O65": [6.02, 0.39, 7.92], "O66": [7.38, 1.24, 10.1], "O67": [10.99, 6.29, 10.4], "O68": [3.18, 8.76, 0.27], "O69": [9.99, 0.11, 6.04], "O70": [4.81, 6.0, 0.34], "Si71": [4.82, 0.29, 6.83], "Si72": [9.46, 7.47, 1.89], "Si73": [10.55, 7.19, 9.12], "Si74": [10.32, 9.93, 5.36], "Si75": [7.99, 6.66, 7.31], "Si76": [7.72, 0.6, 11.55], "Si77": [11.48, 6.28, 0.26], "Si78": [3.31, 2.71, 6.21], "Si79": [10.71, 4.64, 2.61], "Si80": [1.83, 5.39, 1.9], "Si81": [1.97, 8.3, 1.23], "Si82": [9.33, 9.21, 11.08], "Si83": [0.55, 5.83, 4.74], "Si84": [7.03, 1.47, 8.54], "Si85": [4.16, 6.0, 1.83], "Si86": [5.09, 5.49, 10.39], "Si87": [9.56, 2.81, 7.87], "Si88": [7.22, 4.23, 8.8], "Si89": [0.19, 1.89, 2.67], "Si90": [10.39, 0.54, 0.69], "Si91": [3.44, 9.58, 8.15], "Si92": [3.52, 10.02, 10.98], "Si93": [2.18, 4.1, 10.68], "Si94": [6.43, 7.84, 2.67], "Si95": [6.4, 9.29, 11.47], "Si96": [2.42, 0.09, 1.76], "Si97": [11.45, 9.98, 2.73], "Si98": [1.88, 7.21, 7.16], "Si99": [5.89, 7.92, 8.93], "Si100": [1.03, 2.44, 8.3], "Si101": [5.31, 0.81, 2.28], "Si102": [11.34, 7.48, 6.39], "Si103": [2.99, 4.64, 8.42], "Si104": [8.55, 0.85, 5.99], "Si105": [1.13, 3.0, 5.26], "Si106": [1.7, 1.26, 10.84], "Si107": [8.04, 8.01, 4.49], "Si108": [6.23, 10.35, 4.61], "Si109": [3.19, 2.88, 2.95], "Ga110": [9.87, 3.07, 4.88]}}, "gap_in_hse06_ev": 5.95, "gap_in_r2scan_ev": 4.99, "levels": [{"charges": "0/−1", "above_valence_edge_in_hse06_ev": 0.9, "below_conduction_edge_in_hse06_ev": 5.05, "above_valence_edge_in_r2scan_ev": 0.34, "notes_on_hse06": ["Here the spin changes on the atoms beside the Ga, and hardly on the Ga itself."]}, {"charges": "−1/−2", "above_valence_edge_in_hse06_ev": 6.85, "below_conduction_edge_in_hse06_ev": -0.9, "above_valence_edge_in_r2scan_ev": 6.01, "notes_on_hse06": ["Here it lies above the conduction edge, so charge −2 is at best metastable."]}], "vertical_levels": [{"from_charge": "0", "to_charge": "−1", "above_valence_edge_in_hse06_ev": 2.16, "below_conduction_edge_in_hse06_ev": 3.79}, {"from_charge": "−2", "to_charge": "−1", "above_valence_edge_in_hse06_ev": 3.31, "below_conduction_edge_in_hse06_ev": 2.64}], "states_in_hse06": [{"charge": "0", "unpaired_electrons": 1, "carriers": "on or beside the defect", "lowest_of_the_charges_tried_at_fermi_levels": "below 0.90 eV", "formation_energy_in_r2scan_ev": 4.52, "bonds_of_the_added_Ga": "O at 1.79, O at 1.80, O at 1.80, N at 2.10 Å", "atoms_with_most_spin": [{"atom": "N18", "spin": 0.82, "from_the_added_atom_angstrom": 2.1, "bonds": "Si at 1.76, Si at 1.79, Ga at 2.10 Å"}], "unpaired_electrons_tried_in_either_method": [1], "starts": {"HSE06": 3, "r²SCAN": 8}, "largest_force_ev_per_angstrom": 0.012, "relaxed_positions_of_atoms_that_moved_over_0.15_angstrom": {"O27": [0.56, 4.55, 5.59], "O28": [4.44, 1.61, 6.06], "O37": [9.54, 4.49, 3.65], "O39": [8.27, 1.94, 4.88], "O45": [10.82, 9.08, 6.53], "O50": [9.76, 3.59, 6.65], "O54": [8.73, 3.66, 9.1], "O56": [10.63, 6.63, 5.25], "O63": [7.36, 10.86, 5.68], "O69": [9.93, 0.21, 5.92], "Ga110": [9.55, 3.19, 4.91]}}, {"charge": "−1", "unpaired_electrons": 0, "lowest_of_the_charges_tried_at_fermi_levels": "above 0.90 eV", "formation_energy_in_r2scan_ev": 4.86, "correction_included_in_hse06_ev": 0.31, "bonds_of_the_added_Ga": "O at 1.82, O at 1.83, O at 1.83, N at 1.96 Å", "unpaired_electrons_tried_in_either_method": [0], "starts": {"HSE06": 1, "r²SCAN": 9}, "largest_force_ev_per_angstrom": 0.014, "relaxed_positions_of_atoms_that_moved_over_0.15_angstrom": {"O37": [9.53, 4.45, 3.64], "O39": [8.36, 1.91, 4.87], "O50": [9.76, 3.6, 6.62], "O54": [8.74, 3.67, 9.09], "O63": [7.35, 10.87, 5.67], "Ga110": [9.72, 3.11, 4.86]}}, {"charge": "−2", "unpaired_electrons": 1, "carriers": "on or beside the defect", "formation_energy_in_r2scan_ev": 10.87, "correction_included_in_hse06_ev": 1.18, "bonds_of_the_added_Ga": "O at 1.85, O at 1.86, O at 1.89 Å", "atoms_with_most_spin": [{"atom": "Ga110", "spin": 0.66}], "other_minima": [{"uncorrected_energy_over_this_in_hse06_ev": -0.41, "unpaired_electrons": 1, "carriers": "some trapped elsewhere in the film"}], "unpaired_electrons_tried_in_either_method": [1], "starts": {"HSE06": 2, "r²SCAN": 12}, "largest_force_ev_per_angstrom": 0.012, "relaxed_positions_of_atoms_that_moved_over_0.15_angstrom": {"N18": [11.56, 2.12, 4.51], "O37": [9.45, 4.52, 3.6], "O39": [8.27, 1.95, 4.82], "O50": [9.6, 3.77, 6.59], "O54": [8.74, 3.68, 9.12], "O63": [7.38, 10.9, 5.65], "Ga110": [8.53, 3.78, 5.03]}}], "notes_on_the_results": {"warnings": ["HSE06 often shares a hole between two O in silica, as at five of our six sites of Al there, where spin resonance finds it on one."]}}